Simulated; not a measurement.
{"formula": "LiNiN", "space_group": "Pmc2_1", "property": "orbital make-up of the electronic states", "method": {"name": "r²SCAN, with Löwdin's projections of the states", "program": "our DFT code", "known_error": "In our tests on 61 crystals, our DFT code and VASP agreed within 0.05 eV on a centre and 1 point on a share nine times in ten, but another choice of orbitals often changes a share by 10 to 60% of itself, and typically moves a centre by 0.1 eV, or by 0.3 for an early metal's d and 0.7 for a metal's p."}, "notes": ["Our DFT code projects the states on free atoms' orbitals, made orthogonal by Löwdin's method, and our own script averages over energy, so counts and shares are approximate.", "A shell's centre is the mean energy of the middle 80% of its filled states, over all its element's atoms, and its marks are the means around their 10% and 90% points. Its count includes its share of the bonds, so a formally empty shell has one too.", "What a shell has below the lowest energy that is counted, as in the 2s bands of N, O and F, is left out, so its count can be short.", "Energies are from the valence-band top, and states are counted down to −12 eV. A shell may have gaps between its marks, so its centre is a mean and needn't be a level. Weight in a distant band can pull a mark far out, and the centre too.", "The shares of the highest filled and the lowest empty state are means over any states that are degenerate with them. Those within 0.3 eV can differ, since a flatter band nearby can outweigh that state.", "The rest of the states lies in shells that aren't named, such as most elements' outer s, or in no orbital, as between the atoms. Most metals' empty p shells aren't projected on, so their neighbours' counts and shares take in part of that weight.", "The remaining notes are on the crystal's structure and ground state.", "r²SCAN can choose the wrong magnetic order, or give one to a crystal that really has none."], "caution": "The crystal's structure or ground state is in some doubt; see the notes after the results.", "values": {"filled_shells": {"Ni 3d": {"electrons_per_atom": 8.4, "centre_eV": -2.07, "lower_mark_eV": -4.7, "upper_mark_eV": -0.8}, "N 2p": {"electrons_per_atom": 4.4, "centre_eV": -3.29, "lower_mark_eV": -5.7, "upper_mark_eV": -0.8}}, "shares_within_0.3_eV_of_the_valence_band_top_percent": {"Ni 3d": 52, "N 2p": 23, "the rest": 25}, "shares_within_0.3_eV_of_the_conduction_band_bottom_percent": {"Ni 3d": 59, "N 2p": 30, "the rest": 11}, "shares_of_the_highest_filled_state_percent": {"Ni 3d": 50, "N 2p": 19, "the rest": 31}, "shares_of_the_lowest_empty_state_percent": {"Ni 3d": 60, "N 2p": 25, "the rest": 16}}, "structure": {"cell": {"a": 3.413, "b": 3.547, "c": 6.317}, "sites": [["Li", "2a", 0, 0.2125, 0], ["Ni", "2b", 0.5, 0.2893, 0.3268], ["N", "2a", 0, 0.2855, 0.327]], "relaxed_in": "r²SCAN", "starting_structure": "a calculated one from the Materials Project"}, "ground_state": {"method": "r²SCAN", "program": "our DFT code", "energy_above_hull_meV_per_atom": 188, "magnetic_order": "antiferromagnetic"}, "notes_on_the_results": {"notes": ["The remaining notes are on the crystal's structure and ground state.", "The crystal's relaxation began in space group P-6m2 with 3 atoms in the primitive cell, and didn't keep that symmetry.", "Another structure of this formula, one built by analogy with a form of LiCoN, in space group Pnma, lies 96 meV per atom below the crystal.", "Without a U, the gap in r²SCAN of a compound with moments on an open d shell can be several times too narrow."]}, "run_times": {"this_property": ["Our DFT code, r²SCAN single point with density of states (12 atoms, 180 k-points, 1,089-point k-mesh for the density of states, spin-polarised): 27 s on 16 vCPUs (AMD EPYC)."]}}